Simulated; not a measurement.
{"formula": "CdC4N2H4Cl2", "space_group": "C2/m", "property": "point defect", "of": {"defect": "Cl vacancy"}, "method": {"name": "DD-RSH-CAM supercell at one k-point, with the atoms held where r²SCAN+rVV10 left them after a search in PBEsol, and corrected for its size", "program": "VASP 6.6.1, with our DFT code for the band gap and the permittivities, and pydefect 0.10.1 for the correction", "known_error": "Seven anion vacancies' levels were 0.2 eV from measured ones on average."}, "notes": ["Charges from +3 to −1 were calculated, in a supercell of 78 atoms whose images lie 9.9 Å apart. There, at one mean-value k-point, away from Γ, VASP relaxed 14 defect structures with PBEsol, and then, with r²SCAN+rVV10, the best at each charge that the defect held. A relaxation stops, often at its first step in the second functional, once it is predicted to gain under 4 meV more in the first or 8 meV in the second, and that gain is counted. One that runs out of steps may have up to 50 meV left. The size correction (after Kumagai and Oba) uses a static permittivity of 4.3 to 5.3 by axis.", "The remaining notes are on the crystal's structure and ground state.", "The gap in r²SCAN+rVV10 is typically 20 to 30% too narrow, by our tests."], "caution": "Some of these results are doubtful; see the notes after them.", "values": {"host_band_gap_eV": 5.73, "stable_charges": [1, 0, -1], "further_charges_may_be_stable": true, "transition_levels": [{"charges": "+1/0", "above_valence_band_eV": 4.57, "below_conduction_band_eV": 1.16}, {"charges": "0/-1", "above_valence_band_eV": 4.85, "below_conduction_band_eV": 0.88}]}, "structure": {"cell": {"a": 11.722, "b": 7.524, "c": 3.725, "beta": 94.37}, "sites": [["Cd", "2a", 0, 0, 0], ["C", "8j", 0.0912, 0.4078, 0.9104], ["N", "4g", 0, 0.3164, 0], ["H", "8j", 0.1647, 0.3332, 0.8348], ["Cl", "4i", 0.1578, 0, 0.537]], "relaxed_in": "r²SCAN+rVV10", "starting_structure": "a measured one from the Crystallography Open Database"}, "ground_state": {"method": "r²SCAN+rVV10", "program": "our DFT code", "energy_above_hull_meV_per_atom": 196, "magnetic_order": "none"}, "notes_on_the_results": {"notes": ["VASP then ran DD-RSH-CAM on three of the defect's structures and on the perfect cell, with the atoms held. Those are the states that were stable in r²SCAN or might become so, and the hybrid hasn't tested any other charge. The valence-band top is the perfect cell's highest level, moved by r²SCAN's step from its k-point to the true top, and the gap of 5.7 eV is DD-RSH-CAM's by our DFT code. DD-RSH-CAM's share of exact exchange falls from 100% at short range to 32% at long range, which is the inverse of the crystal's electronic permittivity, and is half way between at 0.4 Å.", "As the Fermi level rises through the gap, the defect's charge goes from +1 to 0, then −1. (+1/0) lies 4.57 eV above the valence-band top and 1.16 eV below the conduction-band bottom. (0/−1) lies 4.85 eV above the valence-band top and 0.88 eV below the conduction-band bottom.", "Counting from the valence-band top, the study from r²SCAN+rVV10's energies, in HSE06's gap of 3.8 eV, has (+1/0) at 2.70 eV. That puts (+1/0) 1.14 eV below HSE06's conduction-band bottom. That study's energy at a charge of 0 isn't plain r²SCAN's, whose self-interaction tends to spread a carrier. The trapped electron's energy is taken from its orbital, as calculated in the same structure without that carrier. Not all of that study's levels are settled.", "At a charge of +1, its 2 nearest Cd (at first 2.62 Å away) move about 0.3 Å outwards, and its 4 nearest H (at first 2.74 to 2.87 Å away) move by under 0.05 Å on average. At a charge of 0, with one unpaired electron and 80% of the atoms' spin on two N, its 2 nearest Cd (at first 2.62 Å away) move about 0.3 Å outwards, and its 4 nearest H (at first 2.74 to 2.87 Å away) move by under 0.05 Å on average. At a charge of −1, its 2 nearest Cd (at first 2.62 Å away) move about 0.5 Å inwards, and its 4 nearest H (at first 2.74 to 2.87 Å away) move about 0.05 Å outwards.", "With self-interaction taken out, the study in r²SCAN traps an electron 1.14 eV from the conduction-band bottom, at a charge of 0. Methods can differ by half an eV or more on such a carrier, even on one structure.", "No starting structure put a second electron into the first one's distortion, so a state with two may lie lower than any here, which would deepen its level or add one.", "In the study in r²SCAN, the last electron at a charge of −1 is bound hardly more deeply, if at all, than one that traps itself in the perfect crystal, which gains 0.36 eV with its self-interaction avoided. So it may belong or pass to the host, and that charge may not be stable."]}, "run_times": {"this_property": ["Our DFT code, r²SCAN DFPT permittivity and Born charges with their ground state (13 atoms, 54 k-points, further k-points of its own for the field's response): 9 s on 16 vCPUs (AMD EPYC).", "Our DFT code, RPA@r²SCAN dielectric matrix at one q-point with its ground state (13 atoms, 3 k-points, 683 empty bands, 150 eV screening cutoff): 6 s on 16 vCPUs (AMD EPYC).", "Our DFT code, DD-RSH-CAM single point (13 atoms, 54 k-points): 16 s on 16 vCPUs (AMD EPYC).", "Our DFT code, DD-RSH-CAM's screened stand-in single point with band energies (13 atoms, 54 k-points, bands at 4 k-points): 89 s on 16 vCPUs (Intel Xeon).", "Our DFT code, r²SCAN single point, 2 runs (13 atoms): 7 s (54 k-points) and 14 s (240 k-points) on 4 vCPUs (AMD EPYC).", "Our DFT code, r²SCAN single point with band energies (13 atoms, 54 k-points, bands at 118 k-points): 6 s on 16 vCPUs (AMD EPYC).", "Our DFT code, r²SCAN single point with band energies, 2 runs (13 atoms, 54 k-points): 6 s (bands at 35 k-points) and 6 s (bands at 15 k-points) on 4 vCPUs (AMD EPYC).", "Our DFT code, HSE06 single point with band energies (13 atoms, 54 k-points, bands at 4 k-points): 40 s on 16 vCPUs (Intel Xeon).", "Our DFT code, r²SCAN single point with band energies (13 atoms, 135 k-points, bands at 4 k-points): 11 s on 4 vCPUs (AMD EPYC).", "Our DFT code, r²SCAN DFPT Γ-point phonons, permittivity and Born charges with their ground state (13 atoms, 54 k-points, further k-points of its own for the field's response): 19 s on 16 vCPUs (AMD EPYC).", "pydefect, finite-size charge corrections, 24 runs: 2 to 6 s each on 4 vCPUs, summing to 67 s.", "Its runs, timed or not, include those on the perfect crystal, and the semilocal search for the defect's structures."]}}